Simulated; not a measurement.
{"formula": "MnRh3As4", "space_group": "Pm", "property": "relaxed structure and formation energy", "method": {"name": "r²SCAN", "program": "dft", "known_error": "On magnetic metals in our tests, it missed measured formation enthalpies by 0.08 eV per atom and volumes by 2% on average. Its competing phases and elements may have used any of our builds. Put on one zero, their energies agreed within 0.13 meV per atom in nine of ten, but about one magnetic run in fifty ended in another state."}, "notes": ["A learned potential took the relaxation's first steps, and DFT finished it. No distortion of lower symmetry was looked for, except any that an order of spins or orbitals brings, so the crystal may be unstable against one.", "The hull is built from a list of measured and predicted phases of these elements, in the same method. Most of those were relaxed by a learned potential and then loosely by DFT, which in a few left the potential's cell as it was.", "In our tests the cohesive energies of 22 transition metals missed by 0.4 eV per atom on average, and a compound carries its elements' errors in proportion.", "The states at the Fermi level are averaged over about 0.1 eV.", "A label such as Rh1 counts that element's sites, in the structure's order.", "Our list of phases has no other structure of this formula, so none was compared.", "r²SCAN can give a metal moments that are too large, or that the real one lacks, and can choose the wrong order."], "values": {"formation_energy_eV_per_atom": -0.479, "energy_above_hull_meV_per_atom": 66, "cohesive_energy_eV_per_atom": 4.36, "band_gap_eV": 0.0, "states_at_fermi_level_per_eV_per_atom": 0.35, "unenhanced_sommerfeld_coefficient_mJ_per_K2_per_mol_of_atoms": 0.83, "density_g_per_cm3": 8.78, "volume_Å3_per_atom": 15.69, "magnetic_order": "antiferromagnetic", "kind_of_order_is_decided_in_this_method": true, "net_moment_μB_per_formula_unit": 0.0, "dimensions_of_bonding": 3, "is_polar": true, "nearest_neighbours_Å": {"Rh–As": 2.43, "Mn–As": 2.45}, "neighbours": {"Mn": "6 As (1 at 2.45, 2 at 2.54 and 3 at 2.57 Å) and 4 Rh (1 at 2.85, 1 at 2.91 and 2 at 3.03 Å) [MnAs₆ octahedron, angles 74 to 105°]", "Rh1 and Rh3": "6 As at 2.43 to 2.63 Å, 2 Mn at 2.85 to 3.03 Å and 2 Rh at 2.88 to 3.08 Å [RhAs₆ octahedron, angles 73 to 106°]", "Rh2": "6 As at 2.45 to 2.59 Å and 4 Rh (1 at 2.88, 1 at 2.89 and 2 at 3.08 Å) [RhAs₆ octahedron, angles 74 to 105°]", "As1 and As2": "5 Rh at 2.47 to 2.60 Å and 1 Mn at 2.45 to 2.57 Å", "As3": "4 Rh (1 at 2.43, 2 at 2.50 and 1 at 2.59 Å) and 2 Mn at 2.57 Å", "As4": "4 Rh (1 at 2.45, 2 at 2.56 and 1 at 2.63 Å) and 2 Mn at 2.54 Å"}, "shortest_distances_of_other_pairs_Å": {"Mn–Mn": 3.64}, "lowest_mixture_of_other_formulas": [{"formula": "RhAs2", "space_group": "P2_1/c", "share_of_atoms": 0.688, "formation_energy_eV_per_atom": -0.568, "structure_is_from": "the Materials Project"}, {"formula": "Mn5Rh6As", "space_group": "Immm", "share_of_atoms": 0.25, "formation_energy_eV_per_atom": -0.487, "structure_is_by_analogy": true}, {"formula": "MnRhAs", "space_group": "P-62m", "share_of_atoms": 0.062, "formation_energy_eV_per_atom": -0.518, "structure_is_from": "the Materials Project"}], "energy_above_that_mixture_meV_per_atom": 66}, "structure": {"cell": {"a": 5.634, "b": 3.635, "c": 6.128, "beta": 90.39}, "sites": [["Mn", "1a", 0, 0, 0], ["Rh", "1a", 0.4949, 0, 0.0963], ["Rh", "1b", 0.488, 0.5, 0.5018], ["Rh", "1b", 0.9878, 0.5, 0.6037], ["As", "1a", 0.1882, 0, 0.3826], ["As", "1a", 0.6943, 0, 0.7149], ["As", "1b", 0.2951, 0.5, 0.8843], ["As", "1b", 0.7895, 0.5, 0.2147]], "relaxed_in": "r²SCAN", "before_relaxation": {"source": "a calculated one from the Open Quantum Materials Database", "space_group": "Pm", "cell": {"a": 5.606, "b": 3.595, "c": 6.135, "beta": 90.19}, "sites": [["Mn", "1a", 0, 0, 0], ["Rh", "1a", 0.4999, 0, 0.105], ["Rh", "1b", 0.4963, 0.5, 0.5029], ["Rh", "1b", 0.9946, 0.5, 0.6076], ["As", "1a", 0.182, 0, 0.3792], ["As", "1a", 0.6972, 0, 0.7261], ["As", "1b", 0.2882, 0.5, 0.8959], ["As", "1b", 0.8065, 0.5, 0.2126]]}}, "notes_on_the_results": {"notes": ["Through its 6 As, Mn shares faces with 2 Rh, edges with 2 Mn and 4 Rh, and corners with 12 Rh. Through its 6 As, Rh1 shares faces with 2 Mn, edges with 6 Rh, and corners with 4 Mn and 8 Rh (Rh–As–Rh 122 to 134°). Through its 6 As, Rh2 shares faces with 2 Rh, edges with 6 Rh, and corners with 8 Mn and 4 Rh (Rh–As–Rh 130 to 132°). Through its 6 As, Rh3 shares faces with 2 Rh, edges with 4 Mn and 2 Rh, and corners with 12 Rh (Rh–As–Rh 122 to 134°).", "The formation energy is relative to antiferromagnetic δ-Mn (lower in r²SCAN than its usual form), fcc Rh and black As (not its usual form).", "The relaxed crystal is itself among the listed phases, one from OQMD."]}, "run_times": {"relaxation_and_ground_state": ["The learned potential PET-OMat, first guess at the structure, which DFT may not use (8 atoms): 13 s on 4 vCPUs (AMD EPYC).", "r²SCAN single point, 5 runs (8 atoms, spin-polarised): from 13 s (72 k-points) to 34 s (280 k-points, light settings) on 4 vCPUs, summing to 2.4 min.", "r²SCAN single point, 12 runs (spin-polarised): from 10 s (8 atoms, 320 k-points, light settings) to 84 s (32 atoms, 75 k-points, light settings) on 16 vCPUs, summing to 5.6 min.", "r²SCAN relaxation, 2 runs (spin-polarised): 30 s (8 atoms, 320 k-points, 10 steps) and 40 s (16 atoms, 150 k-points, 7 steps) on 16 vCPUs (AMD EPYC).", "r²SCAN single point with band energies (16 atoms, 350 k-points, bands at 266 k-points, spin-polarised): 82 s on 16 vCPUs (AMD EPYC).", "Together these used 2.3 vCPU-hours."]}}